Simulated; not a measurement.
{"formula": "Ca5Al2Sn", "space_group": "I4/mcm", "property": "electric field gradients and quadrupole couplings", "method": {"name": "r²SCAN", "program": "dft", "known_error": "In our tests on 74 crystals, 83 quadrupole couplings of various elements lay typically 10% from the measured ones, and within 25% four times in five, though small ones can be far off."}, "notes": ["The gradients are for atoms at rest. Vzz is the tensor's principal value of largest size. A coupling is the size of eQVzz/h, for the isotope's tabulated quadrupole moment Q (Stone, IAEA, INDC(NDS)-0833, 2021). A site's number counts its element's sites in the structure's order.", "Spin–orbit coupling is left out, which can move the gradients at and beside Sn. In our tests it moved some heavy elements' by next to nothing, and Bi's in Bi₂Se₃ by over half."], "caution": "Some of these results are doubtful; see the notes after them.", "structure": {"cell": {"a": 8.193, "c": 14.888}, "sites": [["Ca", "4c", 0, 0, 0], ["Ca", "16l", 0.1789, 0.6789, 0.1407], ["Al", "8h", 0.3892, 0.8892, 0], ["Sn", "4a", 0, 0, 0.25]], "relaxed_in": "r²SCAN", "starting_structure": "a calculated one from the Alexandria database"}, "values": {"sites": {"Ca1": {"Vzz_1e21_V_per_m2": 2.07, "asymmetry": 0.0, "isotope": "43Ca", "quadrupole_coupling_size_MHz": 2.04, "highest_NQR_line_MHz": 0.438}, "Ca2": {"Vzz_1e21_V_per_m2": 1.33, "asymmetry": 0.65, "isotope": "43Ca", "quadrupole_coupling_size_MHz": 1.31, "highest_NQR_line_MHz": 0.268}, "Al": {"Vzz_1e21_V_per_m2": -2.03, "asymmetry": 0.61, "Vzz_axis": "at right angles to c (towards a neighbouring Al)", "isotope": "27Al", "quadrupole_coupling_size_MHz": 7.2, "highest_NQR_line_MHz": 2.03}, "Sn": {"Vzz_1e21_V_per_m2": -0.82, "asymmetry": 0.0}}}, "ground_state": {"method": "r²SCAN", "program": "dft", "energy_above_hull_meV_per_atom": 38, "magnetic_order": "none"}, "notes_on_the_results": {"notes": ["By Löwdin's projections, Al's p orbital along the axis of Vzz holds 0.92 electrons, and the two across it 0.94 each on average. These counts move charge from anions to cations, so they compare only between sites with like neighbours, and to about 0.03 electron. In our tests an imbalance of under 0.2 electron followed the gradient poorly.", "At Ca1, Ca2 and Sn, a coarser mesh of k-points may change the gradient by up to a quarter, or by 0.04 × 10²¹ V/m² where it is small."]}, "run_times": {"this_property": ["r²SCAN single point with electric field gradients, 2 runs (16 atoms): 10 s (200 k-points) and 15 s (432 k-points) on 16 vCPUs (AMD EPYC).", "r²SCAN single point (16 atoms, 200 k-points): 18 s on 16 vCPUs (AMD EPYC).", "Together these used 11 vCPU-minutes."]}}